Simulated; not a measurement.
{"formula": "MnRhP", "space_group": "Pnma", "property": "orbital make-up of the electronic states", "method": {"name": "r²SCAN, with Löwdin's projections of the states", "program": "our DFT code", "known_error": "In our tests on 61 crystals, our DFT code and VASP agreed within 0.05 eV on a centre and 1 point on a share nine times in ten, but another choice of orbitals often changes a share by 10 to 60% of itself, and typically moves a centre by 0.1 eV, or by 0.3 for an early metal's d and 0.7 for a metal's p."}, "notes": ["Our DFT code projects the states on free atoms' orbitals, made orthogonal by Löwdin's method, and our own script averages over energy, so counts and shares are approximate.", "A shell's centre is the mean energy of the middle 80% of its filled states, over all its element's atoms, and its marks are the means around their 10% and 90% points. Its count includes its share of the bonds, so a formally empty shell has one too.", "Energies are from the Fermi level, and states are counted down to −12 eV, or −17 for P 3p. A shell may have gaps between its marks, so its centre is a mean and needn't be a level. Weight in a distant band can pull a mark far out, and the centre too.", "Densities of states are of both spins, and are converged to about 5%, except beside narrow peaks and in dips. Those at the Fermi level are averaged over about 0.1 eV, so beside a steep edge they take in its tail.", "The rest of the states lies in shells that aren't named, such as most elements' outer s, or in no orbital, as between the atoms. Most metals' empty p shells aren't projected on, so their neighbours' counts and shares take in part of that weight.", "The remaining notes are on the crystal's structure and ground state.", "r²SCAN can give a metal moments that are too large, or that the real one lacks, and can choose the wrong order.", "r²SCAN's large moments on Mn made several metals' volumes over 5% too large in our tests."], "structure": {"cell": {"a": 6.191, "b": 3.653, "c": 7.095}, "sites": [["Mn", "4c", 0.0294, 0.25, 0.1671], ["Rh", "4c", 0.1503, 0.25, 0.5694], ["P", "4c", 0.26, 0.25, 0.8775]], "relaxed_in": "r²SCAN", "starting_structure": "a calculated one from the Open Quantum Materials Database"}, "values": {"filled_shells": {"Mn 3d": {"electrons_per_atom": 5.6, "centre_eV": -3.06, "lower_mark_eV": -5.2, "upper_mark_eV": -1.2}, "Rh 4d": {"electrons_per_atom": 8.2, "centre_eV": -3.66, "lower_mark_eV": -6.4, "upper_mark_eV": -1.4}, "P 3p": {"electrons_per_atom": 3.7, "centre_eV": -5.53, "lower_mark_eV": -7.5, "upper_mark_eV": -1.6}}, "states_at_the_fermi_level_per_eV_per_atom": 0.36, "mean_states_per_eV_per_atom_in_ranges_from_the_fermi_level": {"−1.5 to 0 eV": 0.5, "−0.3 to 0 eV": 0.37, "0 to 0.3 eV": 0.37, "0 to 1.5 eV": 0.55}, "shares_at_the_fermi_level_percent": {"Mn 3d": 39, "Rh 4d": 34, "P 3p": 17, "the rest": 10}, "states_at_the_fermi_level_per_eV_per_atom_of_its_element": {"Mn 3d": 0.42, "Rh 4d": 0.37, "P 3p": 0.19}}, "ground_state": {"method": "r²SCAN", "program": "our DFT code", "energy_above_hull_meV_per_atom": 0, "magnetic_order": "ferromagnetic"}, "notes_on_the_results": {"notes": ["Within 1.5 eV of the Fermi level the density of states, per eV and atom and averaged over about 0.1 eV, is highest (0.88) at the upper end of that range. Within 1.5 eV of the Fermi level it is lowest (0.33) at +0.55 eV."]}, "run_times": {"this_property": ["Our DFT code, r²SCAN single point with density of states (12 atoms, 300 k-points, 1,980-point k-mesh for the density of states, spin-polarised): 67 s on 16 vCPUs (AMD EPYC)."]}}